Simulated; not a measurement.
{"formula": "Mg4Ta2O9", "space_group": "P-3c1", "property": "the band gap as a Kohn–Sham gap plus an explicit derivative discontinuity", "method": {"name": "the GLLB-SC potential, starting from the crystal as relaxed in r²SCAN", "program": "GPAW 26.7.0", "run_in": "GLLB-SC", "in_general": "Kuisma and colleagues' potential (2010) models exact exchange, and jumps when an electron is added. It runs self-consistently on the ground state's structure, in any antiferromagnetic order, without spin–orbit coupling. Against measured gaps (Tran and Blaha's list, 2017), at measured cells, ours err by 0.35 eV without bias for 29 common s–p semiconductors. They average 0.8 eV too high for 19 wide-gap insulators, and 0.9 too low for four copper(I) compounds. GPAW gives the levels and the discontinuity, and our own scripts find the band edges. Any check in JDFTx uses pseudopotentials from an atomic solver of our own, since it can't read GPAW's files."}, "values": {"band_gap_in_GLLB-SC_in_eV": 7.21, "excess_of_the_least_direct_gap_over_the_band_gap_in_GLLB-SC_in_eV": 0}, "structure": {"cell": {"a": 5.155, "c": 14.029}, "sites": [["Mg", "4d", "1/3", "2/3", 0.0162], ["Mg", "4d", "1/3", "2/3", 0.3094], ["Ta", "4c", 0, 0, 0.1427], ["O", "6f", 0.2885, 0, 0.25], ["O", "12g", 0.0287, 0.3467, 0.9153]], "relaxed_in": "r²SCAN", "starting_structure": "a measured one from the Crystallography Open Database"}, "notes_on_the_results": {"notes": ["Band gap in GLLB-SC, by GPAW, on the structure that r²SCAN gave: 7.21 eV, direct, at Γ.", "The Kohn–Sham levels lie 5.51 eV apart, and the derivative discontinuity raises the empty ones by 1.70 eV.", "Band gap in r²SCAN itself, by our DFT code in the ground state: 4.85 eV, direct, at Γ."]}, "run_times": {"this_calculation": ["GPAW, GLLB-SC ground state and band-edge search (30 atoms, 36 k-points): 16 min on 16 vCPUs (AMD EPYC)."]}}